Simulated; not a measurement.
{"material": "amorphous Ta₂O₅ on InAlAs₂", "family": "amorphous insulators on silicon, germanium and other cubic channels", "design": {"channel": "InAlAs2", "host": "Ta", "guest": null, "share": 0.3, "nitrogen": 0}, "what": "one periodic stack of amorphous Ta₂O₅ and InAlAs₂(001), with two interfaces", "formula": "Al24In24Ta38As40O107", "method": "A stack is periodic, with two abrupt interfaces on InAlAs₂(001), and has no native oxide, interlayer, hydrogen or fixed charge. Both of the channel's faces end in Al and In. The insulator has just enough extra anions to take the electrons of the faces' cut bonds. The channel is an unstrained, ordered cell of eight atoms, and not a random alloy. The insulator was melted and quenched between the faces by the learned potential PET-MAD, with every mass set to 25 u, under restraints that keep the channel whole, its back bonds free of anions, the anions apart and the film unpolarised. Then r²SCAN relaxed it for up to about eight steps at one k-point, with the channel's inner planes held, and lined up the two sides by the potentials at their atoms. The insulator's edges are medians over 6 cells of the glass alone, which PET-MAD quenched and r²SCAN relaxed. They are from PBE0 with 1/ε∞ of exact exchange, in one snapshot of PET-MAD's zero-point and 300 K vibrations. The channel's edges are HSE06's at r²SCAN's lattice, with the valence edge raised as spin–orbit coupling raises r²SCAN's. The code is our DFT code, but for the channel's lattice and spin–orbit shift and the glass's ε∞, which are VASP's.", "check_against_measurements": {"summary": "This method failed its check, against internal photoemission from one group on 12 channels and photoemission from seven groups on silicon. Between channels, a change in the insulator's conduction edge over the channel's valence edge was 0.68 eV off (root mean square), where 0.5 was allowed and predicting no change gives 0.70. A change of insulator was 0.69 eV off for electrons, against 0.64, and 0.87 for holes, against 0.92. Without silica, both were about twice as far off as predicting no change. Against internal photoemission, the conduction edges of insulators other than silica lay 0.5 eV too low on silicon, on average, and 0.5 eV too high on germanium. Barriers for holes were 0.7 eV too high on average, and Al₂O₃'s and HfO₂'s on silicon 0.9 to 2.3 eV too high. Nine of the alloy channels weren't compared, SiGe among them. The channel's gap, which the barrier for electrons subtracts, is unchecked, as are the density, the permittivity and the bonds.", "properties": {}}, "caveats": ["The potential feels no long-range field, and it sets where the ions near the interface end up, and so the interface's dipole. Melting eight pairs again in r²SCAN moved their mean barriers by up to 0.7 eV, and the standard errors leave that out.", "A stack has a gap if r²SCAN gives it over 0.3 eV at its one k-point. The others are averaged in, and the mean is unsound if they are the majority.", "By our own rule, a cell is partly crystallised if its cations' strongest Bragg peak is over half a perfect crystal's. Glassy ones have 0.15 to 0.4 of it, and some lie between.", "The hybrid's gaps of these glasses can miss those of real films by about 2 eV either way. Silica's is 9.9 eV against a measured 8.9 (Afanas'ev and Stesmans, 2000)."], "this_stack": {"electron_barrier_ev": 1.16, "hole_barrier_ev": 3.158, "r2scan_gap_at_one_k_point_ev": 1.808}, "mean_of_all_stacks": {"electron_barrier_ev": 0.984, "hole_barrier_ev": 3.334, "percent_with_a_gap": 100.0}, "partly_crystallised": false, "strongest_bragg_peak_of_the_cations": 0.189, "mean_atom_of_the_channel_faces": {"bonds_to_insulator_anions": 2.25, "bonds_to_insulator_cations": 0.312, "bonds_along_the_face": 0.0, "share_with_under_four_bonds": 0.125}, "largest_force_left_ev_angstrom": 0.055, "quench_ps": 13.8, "structure_from_learned_potential": {"lattice_angstrom": [[11.771, 0.0, 0.0], [0.0, 11.771, 0.0], [0.0, 0.0, 32.815]], "sites_fractional": [["Al", 0.9924, 0.0051, 0.4474], ["In", 0.1984, 0.2118, 0.4455], ["Al", 0.0047, 0.5309, 0.452], ["In", 0.2498, 0.7491, 0.4397], ["Al", 0.4726, 0.9916, 0.4487], ["In", 0.7816, 0.2998, 0.4466], ["Al", 0.506, 0.5171, 0.4574], ["In", 0.7986, 0.8064, 0.4388], ["As", 0.1062, 0.3812, 0.4053], ["As", 0.3791, 0.1327, 0.4043], ["As", 0.1114, 0.8799, 0.4008], ["As", 0.398, 0.6248, 0.4043], ["As", 0.6137, 0.3935, 0.406], ["As", 0.8807, 0.1381, 0.4036], ["As", 0.6099, 0.8788, 0.4058], ["As", 0.888, 0.6333, 0.4021], ["Al", 0.0016, 0.2543, 0.3589], ["In", 0.2525, 0.0027, 0.3582], ["Al", 0.0053, 0.7525, 0.3569], ["In", 0.2515, 0.4971, 0.3612], ["Al", 0.5017, 0.2557, 0.3609], ["In", 0.7485, 0.0075, 0.3596], ["Al", 0.5047, 0.7507, 0.3588], ["In", 0.7501, 0.5046, 0.3584], ["As", 0.1142, 0.125, 0.3139], ["As", 0.3858, 0.375, 0.3139], ["As", 0.1142, 0.625, 0.3139], ["As", 0.3858, 0.875, 0.3139], ["As", 0.6142, 0.125, 0.3139], ["As", 0.8858, 0.375, 0.3139], ["As", 0.6142, 0.625, 0.3139], ["As", 0.8858, 0.875, 0.3139], ["Al", 0.0, 0.0, 0.269], ["In", 0.25, 0.25, 0.269], ["Al", 0.0, 0.5, 0.269], ["In", 0.25, 0.75, 0.269], ["Al", 0.5, 0.0, 0.269], ["In", 0.75, 0.25, 0.269], ["Al", 0.5, 0.5, 0.269], ["In", 0.75, 0.75, 0.269], ["As", 0.1142, 0.375, 0.2242], ["As", 0.3858, 0.125, 0.2242], ["As", 0.1142, 0.875, 0.2242], ["As", 0.3858, 0.625, 0.2242], ["As", 0.6142, 0.375, 0.2242], ["As", 0.8858, 0.125, 0.2242], ["As", 0.6142, 0.875, 0.2242], ["As", 0.8858, 0.625, 0.2242], ["Al", 0.0, 0.25, 0.1794], ["In", 0.25, 0.0, 0.1794], ["Al", 0.0, 0.75, 0.1794], ["In", 0.25, 0.5, 0.1794], ["Al", 0.5, 0.25, 0.1794], ["In", 0.75, 0.0, 0.1794], ["Al", 0.5, 0.75, 0.1794], ["In", 0.75, 0.5, 0.1794], ["As", 0.1142, 0.125, 0.1345], ["As", 0.3858, 0.375, 0.1345], ["As", 0.1142, 0.625, 0.1345], ["As", 0.3858, 0.875, 0.1345], ["As", 0.6142, 0.125, 0.1345], ["As", 0.8858, 0.375, 0.1345], ["As", 0.6142, 0.625, 0.1345], ["As", 0.8858, 0.875, 0.1345], ["Al", 0.0006, 0.9991, 0.0899], ["In", 0.2469, 0.2552, 0.0886], ["Al", 0.9987, 0.4976, 0.0897], ["In", 0.2532, 0.7486, 0.0897], ["Al", 0.5101, 0.9902, 0.0903], ["In", 0.7583, 0.2417, 0.0887], ["Al", 0.5, 0.4992, 0.0905], ["In", 0.7569, 0.7431, 0.0876], ["As", 0.0977, 0.3683, 0.0409], ["As", 0.4035, 0.1305, 0.0533], ["As", 0.1081, 0.8686, 0.0448], ["As", 0.3981, 0.6319, 0.0458], ["As", 0.6128, 0.3687, 0.0476], ["As", 0.9073, 0.1281, 0.0418], ["As", 0.6196, 0.8648, 0.0405], ["As", 0.9123, 0.6335, 0.0423], ["Al", 0.0256, 0.2238, 0.9785], ["In", 0.2579, 0.003, 0.0175], ["Al", 0.0522, 0.7691, 0.979], ["In", 0.2171, 0.5388, 0.0148], ["Al", 0.5197, 0.229, 0.9951], ["In", 0.7926, 0.9688, 0.0059], ["Al", 0.477, 0.7792, 0.9864], ["In", 0.7686, 0.4919, 0.0151], ["O", 0.3179, 0.8286, 0.583], ["O", 0.6618, 0.8973, 0.6222], ["O", 0.4452, 0.5788, 0.5761], ["O", 0.6726, 0.8511, 0.8493], ["O", 0.9622, 0.0524, 0.5543], ["O", 0.6435, 0.4839, 0.6457], ["O", 0.9174, 0.9757, 0.8765], ["Ta", 0.6535, 0.1716, 0.7207], ["O", 0.1925, 0.3584, 0.7185], ["Ta", 0.125, 0.6404, 0.5219], ["O", 0.5548, 0.7973, 0.5613], ["O", 0.7754, 0.1459, 0.5282], ["O", 0.6764, 0.7697, 0.7265], ["O", 0.2721, 0.046, 0.7355], ["Ta", 0.307, 0.3391, 0.9443], ["Ta", 0.9284, 0.746, 0.6532], ["Ta", 0.4304, 0.9815, 0.9436], ["O", 0.0835, 0.7323, 0.6434], ["O", 0.6354, 0.271, 0.9622], ["O", 0.4228, 0.4477, 0.6479], ["Ta", 0.2296, 0.8074, 0.6316], ["O", 0.6386, 0.3461, 0.7135], ["O", 0.214, 0.4399, 0.6434], ["O", 0.1496, 0.2257, 0.7823], ["O", 0.2609, 0.2422, 0.5039], ["O", 0.2569, 0.7385, 0.5069], ["O", 0.5628, 0.0812, 0.8469], ["O", 0.9214, 0.6935, 0.707], ["Ta", 0.5397, 0.4712, 0.6899], ["O", 0.2685, 0.9106, 0.6699], ["O", 0.0391, 0.1804, 0.8817], ["O", 0.2692, 0.0504, 0.9545], ["Ta", 0.506, 0.4543, 0.8703], ["O", 0.7052, 0.0637, 0.6824], ["Ta", 0.3748, 0.0386, 0.6879], ["O", 0.9235, 0.61, 0.7834], ["O", 0.8213, 0.5631, 0.8607], ["O", 0.4658, 0.3018, 0.8508], ["Ta", 0.7861, 0.4732, 0.6167], ["Ta", 0.8221, 0.39, 0.7242], ["O", 0.4647, 0.5017, 0.8159], ["O", 0.2443, 0.9248, 0.8149], ["O", 0.8201, 0.0055, 0.942], ["O", 0.4984, 0.1283, 0.7053], ["O", 0.6918, 0.5646, 0.5728], ["O", 0.1511, 0.9692, 0.8896], ["O", 0.898, 0.9124, 0.4702], ["O", 0.3677, 0.8825, 0.989], ["O", 0.3999, 0.6963, 0.7739], ["Ta", 0.3641, 0.3357, 0.5266], ["Ta", 0.2209, 0.0745, 0.7893], ["O", 0.6513, 0.397, 0.886], ["O", 0.0389, 0.0895, 0.9503], ["O", 0.2389, 0.4877, 0.9469], ["Ta", 0.2966, 0.6389, 0.926], ["O", 0.1997, 0.614, 0.5745], ["O", 0.518, 0.6152, 0.7108], ["O", 0.9171, 0.4902, 0.5776], ["O", 0.3075, 0.4009, 0.5729], ["O", 0.5826, 0.6101, 0.8751], ["Ta", 0.5285, 0.9498, 0.5892], ["O", 0.1729, 0.6755, 0.9724], ["Ta", 0.9751, 0.43, 0.5302], ["O", 0.799, 0.7519, 0.9028], ["O", 0.7991, 0.0208, 0.8136], ["O", 0.6579, 0.2941, 0.493], ["Ta", 0.304, 0.5358, 0.6094], ["O", 0.3811, 0.1237, 0.7972], ["O", 0.4122, 0.4354, 0.4862], ["Ta", 0.1768, 0.8369, 0.8555], ["Ta", 0.936, 0.9348, 0.8113], ["Ta", 0.024, 0.9139, 0.5672], ["Ta", 0.6115, 0.1661, 0.5209], ["O", 0.8645, 0.8841, 0.68], ["O", 0.7923, 0.2138, 0.8869], ["O", 0.7562, 0.5445, 0.7277], ["Ta", 0.1174, 0.3748, 0.7704], ["O", 0.7104, 0.6704, 0.8003], ["O", 0.9678, 0.5884, 0.5036], ["O", 0.4249, 0.663, 0.9549], ["O", 0.8761, 0.8336, 0.7745], ["O", 0.1668, 0.954, 0.5308], ["O", 0.9846, 0.2772, 0.5495], ["Ta", 0.5694, 0.6396, 0.5511], ["O", 0.2675, 0.7786, 0.9019], ["O", 0.2324, 0.4875, 0.7853], ["O", 0.0416, 0.7668, 0.5416], ["O", 0.7882, 0.4605, 0.9539], ["O", 0.8563, 0.103, 0.6211], ["O", 0.3905, 0.3069, 0.9893], ["O", 0.4003, 0.0162, 0.889], ["Ta", 0.895, 0.862, 0.921], ["Ta", 0.3057, 0.8913, 0.5278], ["Ta", 0.5174, 0.7743, 0.7399], ["O", 0.3107, 0.6692, 0.644], ["O", 0.5627, 0.0678, 0.4812], ["O", 0.1273, 0.465, 0.5254], ["Ta", 0.6423, 0.9804, 0.8147], ["O", 0.535, 0.8611, 0.9444], ["O", 0.4476, 0.0005, 0.6343], ["O", 0.3473, 0.5707, 0.8743], ["O", 0.3687, 0.9064, 0.4721], ["O", 0.0902, 0.0951, 0.4659], ["O", 0.786, 0.3181, 0.5924], ["O", 0.9796, 0.3993, 0.741], ["Ta", 0.9095, 0.1248, 0.9084], ["O", 0.1346, 0.6144, 0.4615], ["O", 0.032, 0.4141, 0.8211], ["O", 0.6406, 0.0987, 0.7689], ["O", 0.5088, 0.0975, 0.9677], ["O", 0.2376, 0.1318, 0.8491], ["O", 0.3103, 0.1873, 0.6681], ["O", 0.7939, 0.3999, 0.7871], ["O", 0.9054, 0.8338, 0.9801], ["O", 0.4352, 0.4167, 0.9199], ["O", 0.4555, 0.8847, 0.7083], ["O", 0.0392, 0.7959, 0.9248], ["Ta", 0.4105, 0.1517, 0.8523], ["O", 0.8421, 0.6309, 0.6317], ["Ta", 0.7068, 0.6891, 0.8566], ["O", 0.9013, 0.8671, 0.6055], ["Ta", 0.3046, 0.3449, 0.6794], ["O", 0.8087, 0.2292, 0.7262], ["O", 0.0536, 0.0203, 0.7899], ["O", 0.5516, 0.88, 0.7827], ["Ta", 0.1775, 0.1157, 0.9083], ["O", 0.4198, 0.3808, 0.7175], ["O", 0.323, 0.2218, 0.9047], ["O", 0.4221, 0.9916, 0.5465], ["Ta", 0.8049, 0.6898, 0.7483], ["Ta", 0.741, 0.3295, 0.9278], ["O", 0.9139, 0.4034, 0.4748], ["Ta", 0.7848, 0.9743, 0.6439], ["O", 0.8486, 0.4145, 0.6669], ["Ta", 0.868, 0.1854, 0.5709], ["O", 0.4853, 0.2456, 0.5445], ["O", 0.1573, 0.265, 0.9526], ["O", 0.0243, 0.8189, 0.8395], ["O", 0.6169, 0.0712, 0.573], ["Ta", 0.3309, 0.593, 0.8098], ["O", 0.1243, 0.9264, 0.609], ["O", 0.5683, 0.6061, 0.4948], ["Ta", 0.8912, 0.4906, 0.8162], ["O", 0.8953, 0.2535, 0.9514], ["O", 0.2191, 0.6959, 0.8292]]}, "structure_after_r2scan": {"lattice_angstrom": [[11.771, 0.0, 0.0], [0.0, 11.771, 0.0], [0.0, 0.0, 32.815]], "sites_fractional": [["Al", 0.9882, 0.0005, 0.4476], ["In", 0.1921, 0.2072, 0.4441], ["Al", 0.9965, 0.5267, 0.451], ["In", 0.2442, 0.7437, 0.4395], ["Al", 0.4668, 0.985, 0.4476], ["In", 0.775, 0.2903, 0.4458], ["Al", 0.4997, 0.5117, 0.456], ["In", 0.7919, 0.803, 0.4404], ["As", 0.1025, 0.379, 0.4054], ["As", 0.376, 0.1316, 0.4051], ["As", 0.108, 0.8764, 0.4013], ["As", 0.3939, 0.6231, 0.4038], ["As", 0.6103, 0.3884, 0.4059], ["As", 0.8774, 0.1329, 0.4032], ["As", 0.6059, 0.8737, 0.4056], ["As", 0.8822, 0.6336, 0.402], ["Al", 0.9982, 0.2518, 0.3587], ["In", 0.2503, 0.0003, 0.3586], ["Al", 0.0024, 0.7505, 0.3568], ["In", 0.2485, 0.4946, 0.3609], ["Al", 0.4991, 0.2524, 0.3606], ["In", 0.7449, 0.0025, 0.3594], ["Al", 0.5018, 0.7482, 0.3581], ["In", 0.7472, 0.5015, 0.3584], ["As", 0.1142, 0.125, 0.3139], ["As", 0.3858, 0.375, 0.3139], ["As", 0.1142, 0.625, 0.3139], ["As", 0.3858, 0.875, 0.3139], ["As", 0.6142, 0.125, 0.3139], ["As", 0.8858, 0.375, 0.3139], ["As", 0.6142, 0.625, 0.3139], ["As", 0.8858, 0.875, 0.3139], ["Al", 0.0, 0.0, 0.269], ["In", 0.25, 0.25, 0.269], ["Al", 0.0, 0.5, 0.269], ["In", 0.25, 0.75, 0.269], ["Al", 0.5, 0.0, 0.269], ["In", 0.75, 0.25, 0.269], ["Al", 0.5, 0.5, 0.269], ["In", 0.75, 0.75, 0.269], ["As", 0.1142, 0.375, 0.2242], ["As", 0.3858, 0.125, 0.2242], ["As", 0.1142, 0.875, 0.2242], ["As", 0.3858, 0.625, 0.2242], ["As", 0.6142, 0.375, 0.2242], ["As", 0.8858, 0.125, 0.2242], ["As", 0.6142, 0.875, 0.2242], ["As", 0.8858, 0.625, 0.2242], ["Al", 0.0, 0.25, 0.1794], ["In", 0.25, 0.0, 0.1794], ["Al", 0.0, 0.75, 0.1794], ["In", 0.25, 0.5, 0.1794], ["Al", 0.5, 0.25, 0.1794], ["In", 0.75, 0.0, 0.1794], ["Al", 0.5, 0.75, 0.1794], ["In", 0.75, 0.5, 0.1794], ["As", 0.1142, 0.125, 0.1345], ["As", 0.3858, 0.375, 0.1345], ["As", 0.1142, 0.625, 0.1345], ["As", 0.3858, 0.875, 0.1345], ["As", 0.6142, 0.125, 0.1345], ["As", 0.8858, 0.375, 0.1345], ["As", 0.6142, 0.625, 0.1345], ["As", 0.8858, 0.875, 0.1345], ["Al", 0.0001, 0.9991, 0.0895], ["In", 0.2478, 0.2543, 0.0889], ["Al", 0.9993, 0.496, 0.0892], ["In", 0.254, 0.7477, 0.09], ["Al", 0.5098, 0.9894, 0.0902], ["In", 0.7562, 0.2446, 0.0886], ["Al", 0.5001, 0.4989, 0.0903], ["In", 0.7572, 0.7427, 0.0875], ["As", 0.0968, 0.3628, 0.0407], ["As", 0.4009, 0.1275, 0.0525], ["As", 0.1042, 0.863, 0.045], ["As", 0.3968, 0.6305, 0.0447], ["As", 0.6073, 0.3654, 0.0463], ["As", 0.9047, 0.1285, 0.0412], ["As", 0.6163, 0.861, 0.0398], ["As", 0.9111, 0.6312, 0.0411], ["Al", 0.0178, 0.215, 0.9777], ["In", 0.254, 0.9979, 0.0177], ["Al", 0.0465, 0.7617, 0.9795], ["In", 0.2159, 0.5341, 0.0147], ["Al", 0.5115, 0.2235, 0.9943], ["In", 0.7897, 0.9662, 0.0063], ["Al", 0.4707, 0.7736, 0.986], ["In", 0.7635, 0.491, 0.0142], ["O", 0.3151, 0.8243, 0.5831], ["O", 0.6516, 0.8867, 0.6212], ["O", 0.4372, 0.5768, 0.5768], ["O", 0.6754, 0.8408, 0.8482], ["O", 0.9587, 0.0467, 0.5551], ["O", 0.6341, 0.4711, 0.6456], ["O", 0.9093, 0.9637, 0.876], ["Ta", 0.6454, 0.1603, 0.7204], ["O", 0.1862, 0.3578, 0.7174], ["Ta", 0.1163, 0.6329, 0.5214], ["O", 0.5489, 0.7919, 0.5587], ["O", 0.7678, 0.1323, 0.5293], ["O", 0.6676, 0.7575, 0.7274], ["O", 0.2632, 0.0344, 0.7349], ["Ta", 0.2973, 0.3312, 0.9433], ["Ta", 0.9205, 0.7376, 0.6531], ["Ta", 0.4221, 0.9752, 0.9428], ["O", 0.0761, 0.7254, 0.6442], ["O", 0.6291, 0.2652, 0.9618], ["O", 0.413, 0.442, 0.6484], ["Ta", 0.2233, 0.7967, 0.631], ["O", 0.6327, 0.3357, 0.7135], ["O", 0.2064, 0.4267, 0.6406], ["O", 0.1443, 0.2162, 0.7804], ["O", 0.2491, 0.2383, 0.5033], ["O", 0.2505, 0.7304, 0.5071], ["O", 0.5548, 0.0689, 0.8468], ["O", 0.9147, 0.6863, 0.7072], ["Ta", 0.5322, 0.4616, 0.6904], ["O", 0.2614, 0.8992, 0.6696], ["O", 0.0306, 0.1677, 0.8802], ["O", 0.26, 0.0426, 0.9539], ["Ta", 0.5001, 0.444, 0.8694], ["O", 0.6955, 0.0536, 0.6817], ["Ta", 0.366, 0.0295, 0.6876], ["O", 0.9181, 0.5972, 0.782], ["O", 0.8188, 0.5524, 0.8609], ["O", 0.4593, 0.2908, 0.8497], ["Ta", 0.7771, 0.4647, 0.6162], ["Ta", 0.8139, 0.3779, 0.7236], ["O", 0.4581, 0.4911, 0.8152], ["O", 0.2367, 0.9132, 0.8141], ["O", 0.8132, 0.9972, 0.9414], ["O", 0.4894, 0.1177, 0.7053], ["O", 0.6823, 0.5579, 0.574], ["O", 0.1428, 0.9595, 0.8887], ["O", 0.8947, 0.9082, 0.4712], ["O", 0.3608, 0.8765, 0.9883], ["O", 0.3929, 0.6879, 0.775], ["Ta", 0.3567, 0.3293, 0.5237], ["Ta", 0.2124, 0.063, 0.789], ["O", 0.6455, 0.3886, 0.8851], ["O", 0.0307, 0.0815, 0.9491], ["O", 0.233, 0.4809, 0.9462], ["Ta", 0.2898, 0.6328, 0.926], ["O", 0.1915, 0.6109, 0.5751], ["O", 0.509, 0.6052, 0.7113], ["O", 0.9036, 0.4823, 0.5759], ["O", 0.3058, 0.3994, 0.5702], ["O", 0.5774, 0.601, 0.8747], ["Ta", 0.5175, 0.9413, 0.5884], ["O", 0.1695, 0.6707, 0.9717], ["Ta", 0.9657, 0.4219, 0.529], ["O", 0.7908, 0.7388, 0.9049], ["O", 0.7931, 0.0168, 0.8137], ["O", 0.6555, 0.2815, 0.4932], ["Ta", 0.2959, 0.5277, 0.6084], ["O", 0.3726, 0.1115, 0.7965], ["O", 0.4045, 0.4256, 0.4824], ["Ta", 0.1676, 0.8267, 0.855], ["Ta", 0.9268, 0.9255, 0.8114], ["Ta", 0.0177, 0.9062, 0.5663], ["Ta", 0.6034, 0.155, 0.5205], ["O", 0.8506, 0.8728, 0.6795], ["O", 0.7855, 0.2063, 0.8863], ["O", 0.7474, 0.5345, 0.727], ["Ta", 0.1104, 0.3651, 0.7697], ["O", 0.7074, 0.6561, 0.8009], ["O", 0.96, 0.5815, 0.5027], ["O", 0.4191, 0.658, 0.9538], ["O", 0.8647, 0.8242, 0.7748], ["O", 0.1603, 0.9444, 0.53], ["O", 0.975, 0.2705, 0.5491], ["Ta", 0.5618, 0.6332, 0.5509], ["O", 0.261, 0.7709, 0.9008], ["O", 0.2253, 0.4758, 0.7862], ["O", 0.0315, 0.7586, 0.5408], ["O", 0.7836, 0.4536, 0.9529], ["O", 0.8452, 0.0939, 0.6207], ["O", 0.3814, 0.3014, 0.9882], ["O", 0.388, 0.0073, 0.8879], ["Ta", 0.8876, 0.8518, 0.9212], ["Ta", 0.2998, 0.8832, 0.5269], ["Ta", 0.5082, 0.7656, 0.7406], ["O", 0.3035, 0.6601, 0.6442], ["O", 0.5602, 0.0566, 0.4801], ["O", 0.1182, 0.4596, 0.5264], ["Ta", 0.6374, 0.9707, 0.8149], ["O", 0.5283, 0.8565, 0.9443], ["O", 0.4385, 0.9926, 0.6341], ["O", 0.3428, 0.5626, 0.8736], ["O", 0.3624, 0.8993, 0.4711], ["O", 0.0865, 0.0904, 0.4658], ["O", 0.7756, 0.3102, 0.5919], ["O", 0.9717, 0.3864, 0.74], ["Ta", 0.9003, 0.1151, 0.9075], ["O", 0.1279, 0.6091, 0.4613], ["O", 0.0241, 0.4028, 0.8201], ["O", 0.634, 0.0848, 0.768], ["O", 0.4982, 0.0946, 0.9654], ["O", 0.2279, 0.1218, 0.8476], ["O", 0.3011, 0.1766, 0.6676], ["O", 0.7852, 0.39, 0.786], ["O", 0.9017, 0.8315, 0.9804], ["O", 0.4267, 0.4052, 0.918], ["O", 0.4474, 0.8767, 0.7091], ["O", 0.0314, 0.7851, 0.9249], ["Ta", 0.4017, 0.1419, 0.8515], ["O", 0.8356, 0.6206, 0.6322], ["Ta", 0.7039, 0.6771, 0.8575], ["O", 0.8953, 0.8591, 0.6054], ["Ta", 0.2967, 0.3354, 0.6783], ["O", 0.8015, 0.2173, 0.7253], ["O", 0.0447, 0.0098, 0.7897], ["O", 0.5455, 0.8692, 0.7834], ["Ta", 0.1693, 0.1067, 0.9074], ["O", 0.4148, 0.3654, 0.7163], ["O", 0.312, 0.2144, 0.9028], ["O", 0.4156, 0.9863, 0.545], ["Ta", 0.7974, 0.6784, 0.7482], ["Ta", 0.7356, 0.3223, 0.9276], ["O", 0.9066, 0.3965, 0.4736], ["Ta", 0.7742, 0.9637, 0.6429], ["O", 0.84, 0.4046, 0.6663], ["Ta", 0.8597, 0.1772, 0.571], ["O", 0.4757, 0.2364, 0.5417], ["O", 0.1474, 0.257, 0.951], ["O", 0.0151, 0.8079, 0.8389], ["O", 0.6068, 0.0639, 0.5736], ["Ta", 0.3235, 0.5826, 0.8105], ["O", 0.1185, 0.9164, 0.6077], ["O", 0.5597, 0.5965, 0.4951], ["Ta", 0.8837, 0.4794, 0.8154], ["O", 0.8882, 0.2451, 0.9502], ["O", 0.2098, 0.6843, 0.8297]]}, "definitions": "The barrier for holes is the channel's valence edge less the insulator's, and that for electrons is the insulator's conduction edge less the channel's. By our own rule, the glass's valence edge passes over one filled level for every 20 anions, which in oxides usually puts it 0.2 to 0.7 eV under the highest, and with nitrogen can put it further. Its conduction edge passes over up to as many empty levels that are spread over fewer than ten atoms.", "run_times": ["r²SCAN and HSE06 on the channel's crystal in our DFT code (8 atoms): 322 s on 16 vCPUs (Intel Xeon).", "melt, quench and vibrations of the glass with PET-MAD, 6 runs (98 atoms): 900 to 1,981 s each on 4 vCPUs (AMD EPYC, Intel Xeon).", "r²SCAN relaxation of the glass in our DFT code, 6 runs (98 atoms): 135 to 507 s each on 16 vCPUs (AMD EPYC, Intel Xeon).", "levels of the glass in our DFT code, once with HSE06 and twice with dielectric-dependent PBE0, 6 runs (98 atoms): 205 to 414 s each on 16 vCPUs (AMD EPYC).", "melt and quench of the insulator on the channel with PET-MAD, 10 runs (233 atoms): 601 to 1,482 s each on 16 vCPUs (AMD EPYC, Intel Xeon).", "r²SCAN relaxation of the stack in our DFT code, 10 runs (233 atoms): 204 to 470 s each on 16 vCPUs (AMD EPYC, Intel Xeon)."]}